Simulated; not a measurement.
{"formula": "MnPt2Au6", "space_group": "C2/m", "property": "electric field gradients and quadrupole couplings", "method": {"name": "r²SCAN", "program": "dft", "known_error": "These runs use the DFT code's usual PAW data, as the ground state did."}, "notes": ["The gradients are for atoms at rest. Vzz is the tensor's principal value of largest size. A coupling is the size of eQVzz/h, for the isotope's tabulated quadrupole moment Q (Stone, IAEA, INDC(NDS)-0833, 2021). A site's number counts its element's sites in the structure's order.", "Spin–orbit coupling is left out, which can move the gradients at and beside Pt and Au. In our tests it moved some heavy elements' by next to nothing, and Bi's in Bi₂Se₃ by over half.", "We haven't compared a gradient at Pt with measurement, so the known error doesn't cover it.", "The gradients are those of the magnetic state, whose order, uneven filling of the orbitals or slight distortion can give a site a gradient or an asymmetry that the structure's symmetry forbids. Where it makes a site's atoms differ, the largest is given. An NQR line leaves out the hyperfine field of that order, which would split it.", "The remaining notes are on the crystal's structure and ground state.", "r²SCAN can give a metal moments that are too large, or that the real one lacks, and can choose the wrong order."], "caution": "Some of these results are doubtful; see the notes after them.", "values": {"sites": {"Mn": {"Vzz_1e21_V_per_m2": 1.89, "asymmetry": 0.32, "isotope": "55Mn", "quadrupole_coupling_size_MHz": 15.1, "highest_NQR_line_MHz": 4.45}, "Pt": {"Vzz_1e21_V_per_m2": -5.3, "asymmetry": 0.03}, "Au1": {"Vzz_1e21_V_per_m2": -4.89, "asymmetry": 0.74, "Vzz_axis": "along b", "isotope": "197Au", "quadrupole_coupling_size_MHz": 64.7, "highest_NQR_line_MHz": 35.2}, "Au2": {"Vzz_1e21_V_per_m2": 4.06, "asymmetry": 0.65, "Vzz_axis": "at 46° to its shortest bond (to Au)", "isotope": "197Au", "quadrupole_coupling_size_MHz": 53.7, "highest_NQR_line_MHz": 28.7}, "Au3": {"Vzz_1e21_V_per_m2": -8.46, "asymmetry": 0.55, "Vzz_axis": "at 45° to its shortest bond (to Pt)", "isotope": "197Au", "quadrupole_coupling_size_MHz": 112, "highest_NQR_line_MHz": 58.7}}}, "structure": {"cell": {"a": 12.281, "b": 3.991, "c": 6.427, "beta": 107.44}, "sites": [["Mn", "2a", 0, 0, 0], ["Pt", "4i", 0.4485, 0, 0.6732], ["Au", "4i", 0.1096, 0, 0.6689], ["Au", "4i", 0.2203, 0, 0.3327], ["Au", "4i", 0.3386, 0, 0.9972]], "relaxed_in": "r²SCAN", "starting_structure": "a calculated one from the Alexandria database"}, "ground_state": {"method": "r²SCAN", "program": "dft", "energy_above_hull_meV_per_atom": 61, "magnetic_order": "antiferromagnetic"}, "notes_on_the_results": {"notes": ["At Au2, a coarser mesh of k-points changes the gradient by 5%.", "By Löwdin's projections in the DFT code, Au1's d orbitals hold 9.73 electrons, and dxy + dx²−y² − (dxz + dyz)/2 − dz² is 0.00, with z along the axis of Vzz; Au2's d orbitals hold 9.74 electrons, and dxy + dx²−y² − (dxz + dyz)/2 − dz² is −0.01, with z along the axis of Vzz; Au3's d orbitals hold 9.75 electrons, and dxy + dx²−y² − (dxz + dyz)/2 − dz² is +0.01, with z along the axis of Vzz. These counts move charge from anions to cations, so they compare only between sites with like neighbours, and to about 0.03 electron. A positive imbalance makes Vzz more positive, but uneven p orbitals, which aren't counted, often outweigh it.", "The gradient at Pt is what is left of large parts that cancel.", "The gradient at Au1, Au2 and Au3 is less sure than the known error says. Those of linear gold(I) were 11 to 38% too small, and those of square-planar gold(III) up to 1.9 mm/s off, most of all where the measured one is near zero.", "At Mn and Pt, a coarser mesh of k-points may change the gradient by up to a quarter, or by 0.04 × 10²¹ V/m² where it is small."]}, "run_times": {"this_property": ["r²SCAN single point with electric field gradients (18 atoms, 735 k-points, spin-polarised): 3.4 min on 16 vCPUs (Intel Xeon).", "r²SCAN single point with electric field gradients on a coarser k-mesh as a check (18 atoms, 320 k-points, spin-polarised): 2.4 min on 16 vCPUs (Intel Xeon).", "r²SCAN single point (18 atoms, 320 k-points, spin-polarised): 2.7 min on 16 vCPUs (Intel Xeon).", "Together these used 2.2 vCPU-hours."]}}